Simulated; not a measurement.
{"material": "amorphous Si₇₅Y₂₅ oxynitride with 40% N", "nominal_atomic_percent": {"N": 24.39, "O": 36.59, "Si": 29.27, "Y": 9.76}, "how_its_cells_were_made": "The learned potential PET-MAD-S 1.6 cooled 6 melts of about 102 atoms (starting temperature 3600 to 4100 K) at 79 to 91 K/ps, with its pressure corrected to DFT's, to 45% of their starting temperature, and then to 300 K in a few ps. VASP, in r²SCAN+rVV10 without spin, then relaxed each glass's atoms and volume at 0 K. Springs kept the hot anions from pairing. So fast a quench leaves more disorder than a real glass has, and the composition may really crystallise or unmix.", "cell": "Number 4 of 6. One cell's values scatter about the glass's.", "atoms_in_the_cell": {"N": 26, "O": 38, "Si": 31, "Y": 10}, "structure": {"method": "A learned potential's quench, last relaxed in r²SCAN+rVV10 by our DFT code.", "cubic_cell_side_angstrom": 11.035, "positions_angstrom": {"N": [[5.13, 2.96, 6.79], [5.54, 7.25, 10.07], [7.42, 10.94, 5.24], [4.51, 6.21, 4.08], [1.32, 4.12, 10.9], [9.7, 10.64, 3.78], [2.64, 7.59, 8.53], [0.45, 6.47, 1.63], [7.63, 3.64, 2.64], [5.51, 8.17, 5.88], [9.59, 0.13, 6.53], [0.07, 4.15, 4.85], [2.65, 4.98, 2.35], [9.92, 4.29, 1.05], [7.55, 4.87, 0.01], [9.61, 5.68, 6.35], [7.92, 10.35, 2.06], [9.37, 6.85, 10.87], [8.61, 8.44, 6.07], [10.45, 0.38, 0.95], [1.22, 5.74, 6.84], [4.12, 5.81, 6.76], [0.63, 9.57, 5.38], [3.07, 4.52, 8.51], [7.02, 6.16, 5.6], [0.71, 8.44, 10.8]], "O": [[2.41, 0.86, 3.01], [5.33, 4.66, 1.88], [0.44, 1.3, 5.3], [5.63, 2.07, 1.57], [2.32, 2.06, 9.12], [4.33, 7.03, 1.68], [7.22, 8.6, 3.84], [3.85, 3.47, 10.86], [10.95, 3.29, 7.44], [7.6, 4.07, 6.88], [10.68, 2.3, 10.25], [5.28, 3.07, 4.02], [2.51, 6.41, 10.94], [9.11, 2.38, 4.94], [4.01, 0.99, 5.14], [9.86, 4.69, 9.44], [6.29, 3.32, 9.09], [5.65, 8.94, 1.25], [6.64, 10.6, 10.32], [9.07, 0.58, 9.5], [3.97, 10.71, 8.85], [10.4, 8.06, 8.49], [3.11, 9.63, 4.36], [1.29, 10.85, 9.0], [10.05, 8.84, 1.76], [7.54, 9.96, 8.01], [1.46, 8.95, 2.56], [8.85, 6.4, 2.5], [4.83, 10.72, 2.96], [3.13, 3.51, 5.65], [11.02, 2.34, 2.9], [7.84, 6.11, 8.51], [8.34, 2.22, 0.39], [7.51, 1.67, 7.16], [2.96, 0.56, 0.11], [1.64, 7.36, 4.63], [8.88, 9.22, 10.29], [3.43, 8.76, 10.85]], "Si": [[7.97, 10.22, 3.76], [8.36, 1.25, 5.85], [4.2, 5.62, 2.53], [9.64, 10.48, 2.07], [10.69, 10.86, 5.16], [7.97, 10.38, 9.52], [5.19, 6.47, 5.6], [9.88, 5.99, 1.32], [10.7, 3.92, 10.6], [10.19, 8.18, 10.04], [4.45, 2.52, 5.28], [8.55, 5.61, 9.91], [1.76, 5.45, 1.0], [8.28, 9.99, 6.56], [10.97, 4.62, 6.55], [7.17, 7.9, 5.43], [2.22, 7.84, 10.15], [8.25, 3.73, 1.07], [4.76, 7.91, 0.32], [9.54, 1.29, 10.93], [1.62, 8.9, 4.23], [0.52, 8.2, 1.47], [8.06, 5.61, 6.96], [2.69, 0.41, 9.53], [2.6, 6.08, 7.76], [2.64, 3.51, 9.84], [3.91, 4.11, 7.07], [6.0, 3.26, 2.54], [10.8, 2.55, 4.44], [3.55, 0.14, 3.83], [6.63, 2.98, 7.6]], "Y": [[8.77, 4.84, 4.17], [2.09, 5.28, 4.56], [10.91, 7.66, 6.5], [1.34, 1.64, 1.4], [5.44, 4.85, 10.37], [0.05, 1.29, 8.09], [5.17, 0.22, 0.77], [7.79, 8.24, 1.16], [4.74, 8.74, 8.39], [4.9, 8.54, 3.44]]}}, "density": {"method": "The volume that VASP's r²SCAN+rVV10 gave after the learned potential's quench.", "known_error": "It was 4% from the measured density (root mean square) in 45 oxide glasses and dense films.", "g_per_cm3": 3.38}, "thermal_conductivity": {"method": "Calculated by the harmonic theory of Allen and Feldman, in r²SCAN+rVV10 without spin, by our plane-wave PAW DFT code. That relaxed the cell's atoms again at its volume, to 0.003 eV/Å, and found its force constants by perturbation theory, at 500 eV and Γ. They were interpolated to 4×4×4 wavevectors, with the long-ranged forces of the Born charges. A mode's diffusivity sums its couplings to the others by the heat flux, and we gave that sum's delta function a Gaussian's standard deviation of 1.4 meV, which is four spacings of the lower half of the modes. The modes have Bose–Einstein statistics, and the structure is frozen at every temperature. Anharmonicity, the long free paths of sound waves, any electrons' heat and a film's interfaces are left out.", "known_error": "It usually reads low, and it failed its check on films. For about 55 bulk oxide glasses at room temperature, it gave a median 0.8 of the measured value, and 0.65 to 1.1 for eight in ten. About a quarter of those were measured as diffusivities, which we multiplied by our own heat capacities. For 19 oxide and nitride films the median was 0.8 too, but that range was 0.5 to 1.6, and it predicted the changes between one laboratory's films no better than assuming none. In–Zn and In–Ga–Zn oxides read 0.45 to 0.75, and no oxide of Hf or Zr could be checked. Other temperatures are nearly unchecked, and the cold values can be much lower still, as Si₃N₄'s was at 100 K.", "at_300_k_w_per_m_k": 0.827, "along_x_y_and_z_at_300_k_w_per_m_k": [0.786, 0.869, 0.827], "by_temperature_w_per_m_k": {"100 K": 0.383, "150 K": 0.548, "200 K": 0.669, "250 K": 0.759, "300 K": 0.827, "400 K": 0.922, "500 K": 0.98, "600 K": 1.02}}, "dielectric_response": {"method": "Perturbation theory in r²SCAN+rVV10 by our DFT code, on a shifted 2×2×2 mesh, with the ions' part from the harmonic modes at Γ. One soft mode can dominate that part in a cell.", "known_error": "These weren't themselves checked against measurements. In 356 oxide cells both constants were a median 2% above those of a method in VASP, whose static constant erred by about 25% against measured oxides. That one was 1.6 to 1.8 times too high for five of nine films with much La or Zr, and only 0.4 to 0.6 of the four highest measured constants, those of Nb₂O₅, SrTa₂O₆, LaLuO₃ and a bismuth borate.", "electronic_dielectric_constant": 3.36, "static_dielectric_constant": 9.62, "mean_born_charges_e": {"N": -2.29, "O": -1.98, "Si": 3.15, "Y": 3.69}}, "run_times": ["r²SCAN+rVV10 relaxation, perturbation theory with a field and Allen–Feldman sums in our DFT code (105 atoms): 461 s on 16 vCPUs (AMD EPYC)."]}